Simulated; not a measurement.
{"formula": "SiC", "space_group": "F-43m", "property": "the optical frequencies, with the atoms that move in each", "method": {"name": "lattice dynamics at Γ, starting from the crystal as relaxed in r²SCAN-L", "program": "VASP 6.6.1", "run_in": "r²SCAN-L", "as_run": ["VASP calculated the vibrations at Γ from displacements in r²SCAN-L, for the relaxed crystal."], "in_general": "The harmonic frequencies at the zone centre of the primitive cell are calculated in the ground state's own method and magnetic order, for a metal or an insulator. They leave out the longitudinal shift, anharmonicity and the rest of the zone, so they can't show that a crystal is stable. Against 15 or more crystals' measurements, r²SCAN's and HSE06's highest frequency was typically 2 or 3% off, more if soft. Our DFT code gives the force constants, or VASP the forces on displaced atoms, from which our own scripts take them. The scripts impose the crystal's symmetry and the acoustic sum rule, and find the modes."}, "notes": ["VASP calculated the vibrations at Γ from displacements in r²SCAN-L, for the relaxed crystal."], "values": {"lowest_optical_vibration_at_Γ_in_cm⁻¹": 787, "highest_vibration_at_Γ_without_the_longitudinal_shift_in_cm⁻¹": 787}, "structure": {"cell": {"a": 4.356}, "sites": [["Si", "4a", 0, 0, 0], ["C", "4c", 0.25, 0.25, 0.25]], "relaxed_in": "r²SCAN-L", "starting_structure": "a measured one from the Crystallography Open Database"}, "notes_on_the_results": {"notes": ["Optical vibrations at Γ in cm⁻¹: 787 (×3). Its kinetic energy is 70% C and 30% Si. In a polar crystal these are the transverse frequencies.", "Each element's frequency in cm⁻¹, if one of its atoms moved in every primitive cell, all in step, with the other atoms held, as a root mean square over sites and directions: Si 430 and C 658. That leaves out the forces between an atom and its own copies, the nearest 3.1 Å away, so an atom that moved alone could be far faster. The root mean square of all the frequencies at Γ, with the three acoustic ones as zero, is 556 cm⁻¹."]}, "run_times": {"this_calculation": ["VASP, r²SCAN-L forces in one displaced cell for Γ phonons, 4 runs (2 atoms, 432 k-points): 12 to 22 s each on 16 vCPUs, summing to 62 s."]}}